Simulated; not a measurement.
{"formula": "Pt5Ga", "space_group": "Cmmm", "property": "relaxed structure and formation energy", "method": {"name": "r²SCAN", "program": "our DFT code", "known_error": "On alloys and other crystals with few anions or none in our tests, it missed measured formation enthalpies by 0.05 eV per atom and volumes by 1.5% on average. Its competing phases and elements may have used any of our builds. Put on one zero, their energies agreed within 0.13 meV per atom in nine of ten, but about one magnetic run in fifty ended in another state."}, "notes": ["A learned potential took the relaxation's first steps, and DFT finished it. No distortion of lower symmetry was looked for, except any that an order of spins or orbitals brings, so the crystal may be unstable against one.", "The values with spin–orbit coupling rest on a further run, with no atom moved. All the others leave it out. In our tests on six compounds, our DFT code and VASP differed by 0.01 eV per atom on average in the coupling's effect on the formation energy.", "The hull is built from a list of measured and predicted phases of these elements, in the same method. Most of those were relaxed by a learned potential and then loosely by DFT, which in a few left the potential's cell as it was.", "In our tests the cohesive energies of 22 transition metals missed by 0.4 eV per atom on average, and a compound carries its elements' errors in proportion.", "The states at the Fermi level are averaged over about 0.1 eV.", "A label such as Pt1 counts that element's sites, in the structure's order.", "The formation energy is relative to fcc Pt and α-Ga.", "Our list of phases has no other structure of this formula, so none was compared."], "structure": {"cell": {"a": 3.946, "b": 11.691, "c": 3.917}, "sites": [["Pt", "2a", 0, 0, 0], ["Pt", "4i", 0, 0.3339, 0], ["Pt", "4j", 0, 0.16, 0.5], ["Ga", "2c", 0.5, 0, 0.5]], "relaxed_in": "r²SCAN", "before_relaxation": {"source": "a calculated one from the Alexandria database", "space_group": "Cmmm", "cell": {"a": 3.976, "b": 11.794, "c": 3.959}, "sites": [["Pt", "2a", 0, 0, 0], ["Pt", "4i", 0, 0.3334, 0], ["Pt", "4j", 0, 0.1604, 0.5], ["Ga", "2c", 0.5, 0, 0.5]]}}, "values": {"formation_energy_eV_per_atom": -0.299, "energy_above_hull_meV_per_atom": 21, "cohesive_energy_eV_per_atom": 5.51, "band_gap_eV": 0.0, "states_at_fermi_level_per_eV_per_atom": 0.88, "unenhanced_sommerfeld_coefficient_mJ_per_K2_per_mol_of_atoms": 2.07, "density_g_per_cm3": 19.21, "volume_Å3_per_atom": 15.06, "magnetic_order": "none", "formation_energy_with_spin_orbit_eV_per_atom": -0.275, "band_gap_with_spin_orbit_eV": 0.0, "states_at_fermi_level_with_spin_orbit_per_eV_per_atom": 0.84, "dimensions_of_bonding": 3, "is_polar": false, "nearest_neighbours_Å": {"Pt–Pt": 2.71, "Pt–Ga": 2.72}, "neighbours": {"Pt1": "8 Pt (4 at 2.71 and 4 at 2.77 Å) and 4 Ga at 2.78 Å [cuboctahedron]", "Pt2": "2 Ga at 2.76 Å and 10 Pt (2 at 2.77, 6 at 2.78 and 2 at 2.82 Å) [cuboctahedron]", "Pt3": "10 Pt at 2.71 to 2.88 Å and 2 Ga at 2.72 Å [cuboctahedron]", "Ga": "12 Pt (4 at 2.72, 4 at 2.76 and 4 at 2.78 Å) [cuboctahedron]"}, "shortest_distances_of_other_pairs_Å": {"Ga–Ga": 3.92}, "lowest_mixture_of_other_formulas": [{"formula": "Pt3Ga", "space_group": "P4/mbm", "share_of_atoms": 0.667, "formation_energy_eV_per_atom": -0.48, "structure_is_from": "the Materials Project"}, {"formula": "Pt", "share_of_atoms": 0.333}], "energy_above_that_mixture_meV_per_atom": 21}, "notes_on_the_results": {"notes": ["The relaxed crystal is itself among the listed phases, one from Alexandria.", "No lower state came from starting with parallel or opposed spins."]}, "run_times": {"relaxation_and_ground_state": ["The learned potential PET-MAD, first guess at the structure, which DFT may not use (6 atoms): 14 s on 4 vCPUs (AMD EPYC).", "Our DFT code, r²SCAN single point, 12 runs: from 7 s (6 atoms, 324 k-points, light settings) to 17 s (12 atoms, 200 k-points, spin-polarised, light settings) on 4 vCPUs (AMD EPYC), summing to 2.5 min.", "Our DFT code, r²SCAN relaxation (6 atoms, 400 k-points, 5 steps): 19 s on 4 vCPUs (AMD EPYC).", "Our DFT code, r²SCAN relaxation (6 atoms, 972 k-points, 4 steps): 10 s on 16 vCPUs (AMD EPYC).", "Our DFT code, r²SCAN single point with band energies (6 atoms, 480 k-points, bands at 375 k-points): 8 s on 16 vCPUs (AMD EPYC).", "Our DFT code, r²SCAN single point with density of states (6 atoms, 192 k-points, 1,536-point k-mesh for the density of states): 11 s on 4 vCPUs (AMD EPYC).", "Our DFT code, r²SCAN+SOC single point with density of states (6 atoms, 192 k-points, 1,536-point k-mesh for the density of states): 19 s on 16 vCPUs (AMD EPYC).", "Together these used 23 vCPU-minutes."]}}